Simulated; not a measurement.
{"formula": "Hf2Ni", "space_group": "I4/mcm", "property": "Raman spectrum", "method": {"name": "harmonic modes at Γ, from force constants by perturbation theory in r²SCAN", "program": "The DFT code, with our own scripts for the modes and their symmetries", "known_error": "In our tests on 8 metals, half of 23 measured Raman lines were met within 2.1%, but three were 13 to 15% off."}, "notes": ["The lines' areas aren't calculated.", "The k-points can move a metal's low modes far: in our tests a denser mesh raised one by half in one metal, and made a large imaginary one real in another.", "The values leave out spin–orbit coupling."], "caution": "Some of these results are doubtful; see the notes after them.", "values": {"lines_allowed_by_symmetry": 5, "strongest_line_cm-1": null, "strongest_line_percent_of_area": null, "strongest_line_efficiency_1e-9_per_cm_per_sr": null, "total_efficiency_1e-9_per_cm_per_sr": null, "lines": [{"frequency_cm-1": 103, "symmetry": "B1g", "kinetic_energy_and_motion": "Hf 100%"}, {"frequency_cm-1": 125, "symmetry": "Eg", "kinetic_energy_and_motion": "Hf 92%"}, {"frequency_cm-1": 127, "symmetry": "B2g", "kinetic_energy_and_motion": "Hf 100%"}, {"frequency_cm-1": 128, "symmetry": "A1g", "kinetic_energy_and_motion": "Hf 100%"}, {"frequency_cm-1": 192, "symmetry": "Eg", "kinetic_energy_and_motion": "Ni 92%"}], "optical_modes_by_where_symmetry_allows_them": {"Raman": "A1g + B1g + B2g + 2Eg", "infrared": "A2u + 2Eu", "neither Raman nor infrared": "2A2g + B1u"}}, "structure": {"cell": {"a": 6.377, "c": 5.23}, "sites": [["Hf", "8h", 0.165, 0.665, 0], ["Ni", "4a", 0, 0, 0.25]], "relaxed_in": "r²SCAN", "starting_structure": "a measured one from the Crystallography Open Database"}, "ground_state": {"method": "r²SCAN", "program": "dft", "energy_above_hull_meV_per_atom": 13, "magnetic_order": "none"}, "notes_on_the_results": {"notes": ["In r²SCAN the crystal has no gap, so any laser would be in resonance.", "A separate calculation of its harmonic spectrum, by frozen waves, found no imaginary mode at its own wavevectors.", "The remaining notes are on the crystal's structure and ground state.", "Learned potentials relaxed some other structures of this formula and put them higher, and DFT didn't calculate them, so one may still be lower."]}, "run_times": {"this_property": ["r²SCAN DFPT Γ-point phonons with their ground state (6 atoms, 864 k-points): 7.3 min on 16 vCPUs (Intel Xeon)."]}}